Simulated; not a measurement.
{"formula": "NaAgGaCl5", "space_group": "C2/c", "property": "spin–orbit splittings at the band edges", "method": {"name": "r²SCAN with spin–orbit coupling", "program": "dft", "known_error": "In our tests on 11 semiconductors with no atom heavier than tellurium, r²SCAN's split-off energies were typically 5% under the measured ones (in Carrier and Wei, arXiv:cond-mat/0403409), while its gaps are usually too narrow, and its spin splittings have had only one test against measurement (Sakano et al., arXiv:1205.3005)."}, "notes": ["The bands, and so the gap, were made self-consistent with spin–orbit coupling, with no atom moved.", "The crystal has an inversion, which with time reversal keeps every level twofold, so no band's spins are split.", "Coordinates of k are in the reciprocal axes of the conventional cell.", "The remaining notes are on the crystal's structure and ground state.", "r²SCAN+rVV10 puts Cu's and Ag's filled d levels too high, so such a compound's gap is typically 1 to 2 eV too narrow, and can close."], "structure": {"cell": {"a": 9.306, "b": 10.641, "c": 9.341, "beta": 115.98}, "sites": [["Na", "4a", 0, 0, 0], ["Ag", "4e", 0, 0.3359, 0.25], ["Ga", "4e", 0, 0.6598, 0.25], ["Cl", "4e", 0, 0.1086, 0.25], ["Cl", "8f", 0.1309, 0.2263, 0.6547], ["Cl", "8f", 0.1614, 0.4694, 0.9357]], "relaxed_in": "r²SCAN+rVV10", "starting_structure": "a calculated one from the Alexandria database"}, "values": {"r²SCAN_gap_without_the_coupling_eV": 3.63, "r²SCAN_gap_with_the_coupling_eV": 3.56, "valence_top_at": "near k = (0.58, 0, −0.5)", "conduction_bottom_at": "Γ", "valence_spin_splitting_meV": 0, "valence_spin_splitting_coefficient_α_eV_Å": 0, "conduction_spin_splitting_meV": 0, "conduction_spin_splitting_coefficient_α_eV_Å": 0}, "ground_state": {"method": "r²SCAN+rVV10", "program": "dft", "energy_above_hull_meV_per_atom": 67, "magnetic_order": "none"}, "notes_on_the_results": {"notes": ["Without the coupling, neither edge is a threefold level that lies clear of the other bands, so no split-off energy is given."]}, "run_times": {"this_property": ["r²SCAN single point (16 atoms, 30 k-points): 20 s on 4 vCPUs (Intel Xeon).", "r²SCAN single point (16 atoms, 96 k-points): 11 s on 16 vCPUs (Intel Xeon).", "r²SCAN single point with band energies (16 atoms, 30 k-points, bands at 73 k-points): 6 s on 16 vCPUs (AMD EPYC).", "r²SCAN single point with band energies, 2 runs (16 atoms, 30 k-points): 20 s (bands at 10 k-points) and 24 s (bands at 15 k-points) on 4 vCPUs (Intel Xeon).", "r²SCAN+SOC single point with band energies (16 atoms, 30 k-points, with a search for the band edges over many further k-points): 36 s on 16 vCPUs (Intel Xeon).", "Together these used 18 vCPU-minutes."]}}